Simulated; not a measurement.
{"formula": "RbGdSiSe4", "space_group": "P2_1", "property": "Mössbauer parameters", "of": {"nucleus": "155Gd"}, "method": {"name": "r²SCAN+rVV10", "program": "dft", "known_error": "In our tests its isomer shifts missed 17 measured ones by 0.02 mm/s on average, of a range of 0.7."}, "notes": ["The parameters are for atoms at rest. Velocities are for the γ ray of 86.5 keV. The coupling is eQVzz, for the ground level's tabulated quadrupole moment Q of +1270 mb (Stone, IAEA, INDC(NDS)-0833, 2021).", "The isomer shift is against a source in SmPd₃, from the density at the nucleus by a straight line that is fitted to the measured shifts of 17 sites. Thirteen of those sites are in closely related silicides, and none is in an oxide. In our tests on three metals, Vzz was 0.4 to 1.6 times the measured one.", "Spin–orbit coupling is left out, which can move the gradients at and beside Gd. In our tests it moved some heavy elements' by next to nothing, and Bi's in Bi₂Se₃ by over half.", "The gradients are those of the magnetic state, whose order, uneven filling of the orbitals or slight distortion can give a site a gradient or an asymmetry that the structure's symmetry forbids.", "The remaining notes are on the crystal's structure and ground state.", "The gap in r²SCAN+rVV10 is typically 20 to 30% too narrow, by our tests.", "r²SCAN+rVV10 can choose the wrong magnetic order, or give one to a crystal that really has none."], "caution": "The crystal's structure or ground state is in some doubt; see the notes after the results.", "structure": {"cell": {"a": 6.642, "b": 6.955, "c": 9.195, "beta": 108.84}, "sites": [["Rb", "2a", 0.2411, 0, 0.4375], ["Gd", "2a", 0.2684, 0.0179, 0.95], ["Si", "2a", 0.2886, 0.4818, 0.1752], ["Se", "2a", 0.0779, 0.4283, 0.9301], ["Se", "2a", 0.0942, 0.4852, 0.3346], ["Se", "2a", 0.464, 0.7433, 0.7791], ["Se", "2a", 0.4915, 0.7519, 0.205]], "relaxed_in": "r²SCAN+rVV10", "starting_structure": "a guess, made by putting other elements into another crystal's structure, and relaxing or resizing it with learned potentials"}, "values": {"sites": {"Gd": {"isomer_shift_mm_per_s": 0.57, "quadrupole_coupling_mm_per_s": -3.14, "Vzz_1e21_V_per_m2": -7.13, "asymmetry": 0.72, "Vzz_axis": "at 54° to its shortest bond (to Se)"}}}, "ground_state": {"method": "r²SCAN+rVV10", "program": "dft", "energy_above_hull_meV_per_atom": 0, "magnetic_order": "antiferromagnetic", "kind_of_order_is_decided_in_this_method": false}, "notes_on_the_results": {"notes": ["No hyperfine field is given, since in our tests at Eu and Gd its contact part was 3 to 8 times the whole measured field.", "The remaining notes are on the crystal's structure and ground state.", "The magnetic order is undecided, since the lowest states are too close to rank with confidence."]}, "run_times": {"this_property": ["r²SCAN+rVV10 single point with electric field gradients (14 atoms, 96 k-points, spin-polarised): 98 s on 16 vCPUs (Intel Xeon)."]}}